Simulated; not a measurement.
{"material": "AlN with Si on 6.25% of the cation sites and compensating vacancies on 2.08% of the cation sites, as a (0001) film at +2% biaxial strain", "series": ["AlN with 3 X on cation sites and 1 cation vacancy, in a cell of 48 formula units, as a film at +2% strain: the element X changes", "AlN with 3 Si on cation sites and 1 cation vacancy, in a cell of 48 formula units, as a film: the strain changes"], "method": "Plane-wave PAW DFT in our DFT code, with static nuclei, in a neutral periodic cell of 48 formula units, Al44Si3N48. Structures were searched with the learned potential PET-MAD, which also proposed the steps, and relaxed on r²SCAN+rVV10's forces at the k-point (¼, ¼, ¼). Values in r²SCAN, PBEsol and LDA are each relaxed again in that functional, on its own lattice, and HSE06's are single points on the r²SCAN+rVV10 structures. Energies, gaps and charges are taken on four k-points that include Γ, after a search for lower electronic states, which also tries spin in the main method, and in the others if the gap is narrow. A gap is between the last filled and the first empty level there, a defect's included. The smooth cutoff is centred at 570 eV, or 510 eV in HSE06. The film is a bulk cell with no surfaces, whose plane is held at this strain from the same composition's stress-free wurtzite phase (positive is tensile). Its height is free. The cations are in one fixed quasi-random arrangement. Coordinations are Hoppe's effective ones, with their weighted bond lengths. PET-MAD tried each compensating vacancy or guest anion on each site in turn, separately in each stress-free phase. The layered structure is the wurtzite's own cell, relaxed with each column's mean buckling held at zero, so it needn't be a minimum. Two cells' levels are lined up by the mean electrostatic potential at their N atoms. There is no vibrational, surface or interface energy.", "known_errors": ["The checks against measurements give mean differences, for r²SCAN+rVV10 unless another method is named. Our marks were set beforehand. A value's is in brackets, and changes between compositions or stresses have to be within 50% of their size, with 80% going the right way.", "The lattice constant a, against AlScN and GaScN films: 0.8% off on 13 values (mark 1%); the changes are 31% off; 9 of 9 go the right way. This met our marks.", "The ratio c/a, against AlScN, AlBN, GaScN and ZnMgO films: 0.9% off on 20 values (mark 1.5%); the changes are 33% off; 12 of 12 go the right way. This met our marks.", "The HSE06 gap, against AlScN, AlBN, AlYN and ZnMgO films: 12% off on 13 values (mark 10%); the changes are 39% off; 7 of 8 go the right way. This missed our marks.", "The dopant's share past which rock salt is lower than wurtzite, against where it first appears in films: 33% off on 4 values (mark 25%). This missed our marks. It's 49% against 35 to 40% in AlScN, 37% against 58% in ZnMgO, and 19% against 30% in AlCrN.", "Other dopants weren't checked, nor the effects of vacancies or strain.", "VASP's r²SCAN+rVV10 differs by 1% on 7 energies (of 339 meV per formula unit on average).", "In undoped crystals, on 33 energies (of 350 meV per formula unit on average), the differences from the RPA are 3% for r²SCAN+rVV10, 5% for r²SCAN, 9% for PBEsol, 6% for LDA and 4% for HSE06.", "A doped cell's stress-free phases are searched twice, the second time harder. So a lower form may remain.", "Another quasi-random arrangement of the dopants changed 36 energies between phases by 5% on average, and 27 meV per formula unit at most."], "energy_over_the_wurtzite_phase_meV_per_formula_unit": {"layered hexagonal (held flat)": {"r²SCAN+rVV10": 270.4, "r²SCAN": 278.3, "PBEsol": 237.5, "LDA": 238.3, "HSE06": 269.1, "methods_agree_on_the_sign": "yes"}}, "lowest_of_these": {"r²SCAN+rVV10": "wurtzite", "r²SCAN": "wurtzite", "PBEsol": "wurtzite", "LDA": "wurtzite", "HSE06": "wurtzite"}, "changes": {"from": "AlN with Si on 6.25% of the cation sites and compensating vacancies on 2.08% of the cation sites, as a (0001) film at 0% biaxial strain", "the layered hexagonal (held flat) phase's energy over the wurtzite phase's, in meV per formula unit": {"r²SCAN+rVV10": -136.8, "r²SCAN": -134.2, "PBEsol": -132.8, "LDA": -138.6, "HSE06": -135.2, "methods_agree_on_the_sign": "yes"}, "the wurtzite phase's gap, in eV": {"r²SCAN+rVV10": -0.12, "r²SCAN": -0.12, "PBEsol": -0.11, "LDA": -0.1, "HSE06": -0.13, "methods_agree_on_the_sign": "yes"}, "the wurtzite phase's last filled and first empty levels, in eV": {"HSE06": [-0.06, -0.19]}}, "phases": {"wurtzite": {"search": "PET-MAD relaxed 17 starts, of which 17 kept this phase, and r²SCAN+rVV10 refined 1.", "r²SCAN+rVV10": {"a_A": 3.157, "c_A": 4.907, "c_over_a": 1.555, "mean_u": 0.3871, "least_and_most_buckling_of_a_column_A": [0.32, 0.66], "volume_per_cation_site_A3": 21.18, "by_element": {"Al": {"coordination": 4.0, "bond_A": 1.904, "bader_charge_e": 2.5}, "Si": {"coordination": 3.9, "bond_A": 1.779, "bader_charge_e": 3.14}, "N": {"coordination": 3.9, "bond_A": 1.893, "bader_charge_e": -2.49}}, "mean_stress_in_the_plane_GPa": 8.7}, "r²SCAN": {"a_A": 3.16, "c_A": 4.915}, "PBEsol": {"a_A": 3.166, "c_A": 4.912}, "LDA": {"a_A": 3.142, "c_A": 4.874}, "gap_eV": {"r²SCAN+rVV10": 3.15, "r²SCAN": 3.15, "PBEsol": 2.49, "LDA": 2.76, "HSE06": 3.9}, "lowest_sites_found": [{"what": "cation vacancy", "bonded_sites": ["N", "N", "N", "N"], "nearest_dopant_A": 3.1}]}, "layered hexagonal (held flat)": {"r²SCAN+rVV10": {"a_A": 3.157, "c_A": 4.304, "c_over_a": 1.364, "mean_u": 0.5, "least_and_most_buckling_of_a_column_A": [0.0, 0.0], "volume_per_cation_site_A3": 18.57, "by_element": {"Al": {"coordination": 4.0, "bond_A": 1.871, "bader_charge_e": 2.53}, "Si": {"coordination": 3.7, "bond_A": 1.75, "bader_charge_e": 3.19}, "N": {"coordination": 3.9, "bond_A": 1.861, "bader_charge_e": -2.52}}, "mean_stress_in_the_plane_GPa": -18.8}, "r²SCAN": {"a_A": 3.16, "c_A": 4.316}, "PBEsol": {"a_A": 3.166, "c_A": 4.309}, "LDA": {"a_A": 3.142, "c_A": 4.263}, "gap_eV": {"r²SCAN+rVV10": 3.86, "r²SCAN": 3.86, "PBEsol": 3.18, "LDA": 3.45, "HSE06": 4.59}, "last_filled_and_first_empty_levels'_shifts_from_the_wurtzite_phase_eV": {"HSE06": [0.13, 0.82]}}}, "r²SCAN+rVV10_structure_of_the_wurtzite_phase": {"cell_A": [[9.47, 0.0, 0.0], [0.0, 10.935, 0.0], [0.0, 0.0, 9.815]], "fractional_positions": {"Al": "0.0000 0.9998 0.0000; 0.1663 0.2499 0.0016; 0.9985 0.1678 0.2516; 0.1670 0.4177 0.2536; 0.0010 0.0016 0.5013; 0.1650 0.2513 0.4992; 0.9994 0.1665 0.7506; 0.1656 0.4156 0.7498; 0.9990 0.4992 0.0000; 0.1666 0.7497 0.9996; 0.9997 0.6649 0.2500; 0.1684 0.9177 0.2493; 0.9972 0.4986 0.4996; 0.1686 0.7475 0.5000; 0.9988 0.6658 0.7494; 0.1656 0.9148 0.7494; 0.3333 0.9998 0.0000; 0.4996 0.2481 0.9996; 0.3358 0.1671 0.2508; 0.5003 0.4189 0.2560; 0.5033 0.2536 0.4998; 0.3322 0.1698 0.7495; 0.3307 0.4994 0.9997; 0.5011 0.7496 0.9978; 0.3336 0.6641 0.2500; 0.5001 0.9167 0.2504; 0.3387 0.4960 0.4992; 0.4995 0.7481 0.4979; 0.3358 0.6657 0.7500; 0.5020 0.9152 0.7485; 0.6666 0.0001 0.0002; 0.8334 0.2511 0.0006; 0.6670 0.1682 0.2510; 0.8326 0.4197 0.2583; 0.6676 0.0015 0.4998; 0.8344 0.2536 0.4990; 0.6688 0.1681 0.7505; 0.8289 0.4168 0.7452; 0.6673 0.5023 0.9899; 0.8315 0.7493 0.9977; 0.8320 0.9158 0.2517; 0.8318 0.7493 0.4974; 0.6645 0.6623 0.7465; 0.8325 0.9150 0.7491", "Si": "0.3331 0.0003 0.5019; 0.5026 0.4180 0.7527; 0.6660 0.6684 0.2542", "N": "0.0000 0.9981 0.1943; 0.1681 0.2494 0.1960; 0.0022 0.1640 0.4442; 0.1679 0.4182 0.4471; 0.0006 0.9985 0.6942; 0.1665 0.2494 0.6929; 0.0005 0.1660 0.9445; 0.1659 0.4156 0.9427; 0.0012 0.5010 0.1922; 0.1673 0.7514 0.1940; 0.0012 0.6694 0.4426; 0.1778 0.9206 0.4472; 0.0004 0.5006 0.6949; 0.1682 0.7484 0.6932; 0.9996 0.6676 0.9435; 0.1678 0.9167 0.9419; 0.3347 0.9995 0.1923; 0.5012 0.2502 0.1909; 0.3333 0.1544 0.4484; 0.4803 0.4043 0.4366; 0.3340 0.0008 0.6839; 0.4999 0.2592 0.6982; 0.3326 0.1650 0.9416; 0.4951 0.4138 0.9372; 0.3328 0.5007 0.1904; 0.5069 0.7468 0.1932; 0.3335 0.6655 0.4433; 0.4878 0.9230 0.4466; 0.3432 0.4947 0.6986; 0.4998 0.7500 0.6908; 0.3337 0.6667 0.9430; 0.4989 0.9169 0.9418; 0.6659 0.9991 0.1949; 0.8319 0.2507 0.1928; 0.6664 0.1657 0.4447; 0.8504 0.4088 0.4409; 0.6655 0.0007 0.6930; 0.8339 0.2484 0.6941; 0.6665 0.1660 0.9430; 0.8346 0.4158 0.9435; 0.6652 0.5127 0.1918; 0.8250 0.7456 0.1929; 0.6650 0.6929 0.4248; 0.8363 0.9189 0.4444; 0.6554 0.4946 0.7217; 0.8313 0.7480 0.6915; 0.6659 0.6704 0.9408; 0.8332 0.9165 0.9435"}}, "run_times": ["one phase's search with PET-MAD, and its r²SCAN+rVV10 relaxations in our DFT code, 2 runs (95 atoms): 412 to 683 s each on 8 vCPUs (AMD EPYC).", "one phase's r²SCAN+rVV10 relaxations in our DFT code as a clamped film, with starts and steps from PET-MAD (95 atoms): 168 s on 8 vCPUs (Intel Xeon).", "one route's r²SCAN+rVV10 relaxations and elastic bands in our DFT code, with starts and steps from PET-MAD (95 atoms): 604 s on 8 vCPUs (AMD EPYC 9755).", "r²SCAN+rVV10 single points in our DFT code, with a search for lower electronic states and Bader charges (95 atoms): 250 s on 8 vCPUs (AMD EPYC 9755).", "the phases, bands and saddle relaxed again in r²SCAN, in our DFT code, with steps from PET-MAD (95 atoms): 355 s on 8 vCPUs (AMD EPYC 9755).", "r²SCAN single points in our DFT code, with a search for lower electronic states (95 atoms): 50 s on 8 vCPUs (AMD EPYC 9755).", "the phases, bands and saddle relaxed again in PBEsol, in our DFT code, with steps from PET-MAD (95 atoms): 255 s on 8 vCPUs (AMD EPYC 9755).", "PBEsol single points in our DFT code, with a search for lower electronic states (95 atoms): 36 s on 8 vCPUs (AMD EPYC 9755).", "the phases, bands and saddle relaxed again in LDA, in our DFT code, with steps from PET-MAD (95 atoms): 267 s on 8 vCPUs (AMD EPYC 9755).", "LDA single points in our DFT code, with a search for lower electronic states (95 atoms): 46 s on 8 vCPUs (AMD EPYC 9755).", "HSE06 single points in our DFT code, with a search for lower electronic states (95 atoms): 21 s on one H100."]}